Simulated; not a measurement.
{"formula": "Zr2Ni7", "space_group": "C2/m", "property": "optical response and colour of a metal", "method": {"name": "r²SCAN", "program": "dft", "known_error": "In our tests on 21 metals, its reflectance near 633 nm missed the measured one by 4 percentage points in the median, but by 19 to 28 in copper, TiN and AuAl₂, and in an earlier test by 38 in VN."}, "notes": ["The spectrum is that of independent particles, without local fields or spin–orbit coupling. The free electrons' damping isn't calculated, but taken as 0.1 eV. The transitions between bands are smeared by 0.1 eV, and their lifetimes, which would smooth peaks and dips, are left out.", "A reflectance is a flat surface's at normal incidence, and the colour is that of its mirror reflection in daylight. They and ε are means over polarisations. The film is free-standing and has that mean ε, and the sunlight is AM1.5G. The sphere is far smaller than the wavelength, and a value for a range is a mean over photon energy.", "The lowest plasmon is taken as the first energy at which ε₁ rises through zero with an ε₂ under 2, or under 5 if that zero is sharp. The strongest peak of energy loss can lie far higher. Over 8 eV ε₁ often grazes zero, so the plasmon can be many eV wide, and another zero could have counted. Its energy hasn't been tested against measurement."], "structure": {"cell": {"a": 4.648, "b": 8.157, "c": 6.241, "beta": 106.03}, "sites": [["Zr", "4i", 0.3917, 0, 0.7277], ["Ni", "2a", 0, 0, 0], ["Ni", "4e", 0.25, 0.25, 0], ["Ni", "8j", 0.1269, 0.1663, 0.3434]], "relaxed_in": "r²SCAN", "starting_structure": "a calculated one from the Materials Project"}, "values": {"unscreened_plasma_energy_of_free_electrons_eV": 3.3, "least_unscreened_plasma_energy_over_polarisations_eV": 3.09, "polarisation_of_plasmon_and_onset": "in the direction in which the crystal conducts best", "lowest_plasmon_eV": 14.43, "interband_onset_eV": null, "reflectance_percent": {"450 nm": 55, "550 nm": 58, "633 nm": 63, "650 nm": 63}, "permittivity_at_633_nm": {"ε1": -7.0, "ε2": 25}, "interband_ε2": {"0.5 eV": 92, "0.75 eV": 66, "1 eV": 49, "1.25 eV": 41, "1.5 eV": 34, "2 eV": 24, "3 eV": 18, "5 eV": 9.4}, "plasmonic_quality_−ε1/ε2_at_633_nm": 0.28, "colour_CIELAB": {"L*": 81, "a*": 2, "b*": 3, "C*": 4}, "sunlight_absorbed_by_an_opaque_piece_percent": 36, "daylight_through_a_10_nm_film_percent": 20, "width_of_hyperbolic_range_eV": 0.0, "absorption_of_a_small_sphere_in_water_um2_per_um3": {"400 to 700 nm": 13, "700 to 1350 nm": 3.7}, "mean_interband_ε2_from_800_to_2500_nm": 53}, "ground_state": {"method": "r²SCAN", "program": "dft", "energy_above_hull_meV_per_atom": 0, "magnetic_order": "none"}, "notes_on_the_results": {"notes": ["The free electrons' plasma energy is 3.30 eV (3.6 at 3° from c, 3.2 nearly perpendicular to the bc plane and 3.1 along b). The plasmon is given for light polarised in the direction in which the crystal conducts best. That polarisation's ε₁ first rises through zero at 8.90 eV, but with an ε₂ of 2.3 that is too damped to count as a plasmon. With such a loss a zero counts only if its width is under a fifth of its energy, and this one's width is more than that energy. The lowest zero that is sharp, or has little loss, is the plasmon at 14.43 eV.", "For light polarised in the direction in which the crystal conducts best, the ε₂ of the transitions between bands is already over 1 at 0.3 eV, the lowest energy that is looked at, so no onset is given. A clear window, in which it stays under 1 just above the plasmon, is looked for only where the plasmon lies under 5 eV.", "The absorption of a small sphere of it in water has no strong, clear peak between 0.5 and 5 eV, but rises to 58 μm² per μm³ by 5 eV. The sphere's plasmon needs ε₁ near −3.5 and a small ε₂.", "From 0.60 eV to 1.25 eV, ε₁ is negative for one polarisation and positive for another. But to count as hyperbolic it has to be larger in size than ε₂ in both, and no such range is 0.05 eV wide. Within that stretch it comes nearest at 0.80 eV, where ε is −47 + 80i perpendicular to the ab plane and 12 + 55i along b."]}, "run_times": {"this_property": ["r²SCAN single point with independent-particle optics (9 atoms, 640 k-points, 82 empty bands): 47 min on 16 vCPUs (AMD EPYC)."]}}